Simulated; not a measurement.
{"series": "Ions by the loss of NH2 from Si(NH2)2X, in the gas", "what_changes": "the ligand X", "about": "These values are gathered from the members' own records, and the series may have further members that aren't given here. A pair of members is compared in the methods that have both. The methods disagree on it if two put it in opposite orders, each by more than any stated margin, and it's otherwise too close to tell if one is within that margin. Signs are counted likewise. A percentage is null where the mean size is within the margin. Agreement between methods doesn't show that they're right.", "quantities": [{"quantity": "the threshold at 0 K of dissociative attachment, with the electron on what is lost, in eV", "methods_and_checks": ["A threshold is the least energy that an electron has to bring for the parts at rest, with no barrier or resonance calculated, and a negative one means that the step gives out energy. Single points in PySCF, in a triple-zeta basis with diffuse functions (quadruple zeta for CCSD(T)), on ωB97X-D3(BJ) structures, with a shared spin–orbit shift and, unless the value is vertical, zero-point energy. A member may never have been made. Each ion has the lowest form that any start reached. Other isomers weren't searched for, and may lie lower. Thresholds of attachment aren't checked against measurements."], "members": [{"member": "e⁻ + SiH(NH2)2 → SiH(NH2) + NH2⁻ (X = H)", "ωB97M-V": 1.99, "PBE0-D3(BJ)": 2.33, "r²SCAN-D4": 2.37, "B2GP-PLYP-D3(BJ)": 2.16, "CCSD(T)": 2.01}, {"member": "e⁻ + SiMe(NH2)2 → SiMe(NH2) + NH2⁻ (X = Me)", "ωB97M-V": 2.01, "PBE0-D3(BJ)": 2.34, "r²SCAN-D4": 2.38, "B2GP-PLYP-D3(BJ)": 2.17, "CCSD(T)": 2.03}, {"member": "e⁻ + SiF(NH2)2 → SiF(NH2) + NH2⁻ (X = F)", "ωB97M-V": 1.67, "PBE0-D3(BJ)": 2.04, "r²SCAN-D4": 2.09, "B2GP-PLYP-D3(BJ)": 1.86, "CCSD(T)": 1.74}, {"member": "e⁻ + SiCl(NH2)2 → SiCl(NH2) + NH2⁻ (X = Cl)", "ωB97M-V": 1.69, "PBE0-D3(BJ)": 2.05, "r²SCAN-D4": 2.09, "B2GP-PLYP-D3(BJ)": 1.87, "CCSD(T)": 1.75}, {"member": "e⁻ + Si(NH2)3 → Si(NH2)2 + NH2⁻ (X = NH2, amido)", "ωB97M-V": 1.6, "PBE0-D3(BJ)": 1.94, "r²SCAN-D4": 1.97, "B2GP-PLYP-D3(BJ)": 1.76, "CCSD(T)": 1.64}], "agreement": {"margin": 0.05, "all methods": {"on_each_member's_sign": {"agree": 5, "disagree": 0}, "on_each_pair's_order": {"agree": 8, "disagree": 0, "too_close_to_tell": 2}}, "PBE0-D3(BJ) against ωB97M-V": {"on_each_member's_sign": {"agree": 5, "disagree": 0}, "on_each_pair's_order": {"agree": 8, "disagree": 0, "too_close_to_tell": 2}, "mean_difference": 0.348, "mean_absolute_difference_as_percent_of_the_mean_size": 19.4, "mean_absolute_difference_in_changes_between_members_as_percent_of_their_mean_size": 8.8}, "r²SCAN-D4 against ωB97M-V": {"on_each_member's_sign": {"agree": 5, "disagree": 0}, "on_each_pair's_order": {"agree": 8, "disagree": 0, "too_close_to_tell": 2}, "mean_difference": 0.388, "mean_absolute_difference_as_percent_of_the_mean_size": 21.7, "mean_absolute_difference_in_changes_between_members_as_percent_of_their_mean_size": 11.4}, "B2GP-PLYP-D3(BJ) against ωB97M-V": {"on_each_member's_sign": {"agree": 5, "disagree": 0}, "on_each_pair's_order": {"agree": 8, "disagree": 0, "too_close_to_tell": 2}, "mean_difference": 0.172, "mean_absolute_difference_as_percent_of_the_mean_size": 9.6, "mean_absolute_difference_in_changes_between_members_as_percent_of_their_mean_size": 7.0}, "CCSD(T) against ωB97M-V": {"on_each_member's_sign": {"agree": 5, "disagree": 0}, "on_each_pair's_order": {"agree": 8, "disagree": 0, "too_close_to_tell": 2}, "mean_difference": 0.042, "mean_absolute_difference_as_percent_of_the_mean_size": 2.3, "mean_absolute_difference_in_changes_between_members_as_percent_of_their_mean_size": 12.3}}}, {"quantity": "the threshold at 0 K of dissociative ionisation, in eV", "methods_and_checks": ["A threshold is the least energy that an electron has to bring for the parts at rest, with no barrier or resonance calculated, and a negative one means that the step gives out energy. Single points in PySCF, in a triple-zeta basis with diffuse functions (quadruple zeta for CCSD(T)), on ωB97X-D3(BJ) structures, with a shared spin–orbit shift and, unless the value is vertical, zero-point energy. A member may never have been made. Each ion has the lowest form that any start reached. Other isomers weren't searched for, and may lie lower. The check that follows covers only the members that are marked as within it. On 16 measured thresholds of dissociative ionisation (of halomethanes, three hydrides and three carbonyls), ωB97M-V is off by a mean of 0.25 eV (2.1%), which passes the limit of 3% that was set beforehand, as do its trends."], "members": [{"member": "e⁻ + SiH(NH2)2 → SiH(NH2)⁺ + NH2 + 2 e⁻ (X = H)", "ωB97M-V": 11.14, "PBE0-D3(BJ)": 11.2, "r²SCAN-D4": 11.13, "B2GP-PLYP-D3(BJ)": 11.14, "CCSD(T)": 11.22}, {"member": "e⁻ + SiMe(NH2)2 → SiMe(NH2)⁺ + NH2 + 2 e⁻ (X = Me)", "ωB97M-V": 10.61, "PBE0-D3(BJ)": 10.63, "r²SCAN-D4": 10.56, "B2GP-PLYP-D3(BJ)": 10.62, "CCSD(T)": 10.73}, {"member": "e⁻ + SiF(NH2)2 → SiF(NH2)⁺ + NH2 + 2 e⁻ (X = F)", "ωB97M-V": 11.71, "PBE0-D3(BJ)": 11.76, "r²SCAN-D4": 11.67, "B2GP-PLYP-D3(BJ)": 11.72, "CCSD(T)": 11.81}, {"member": "e⁻ + SiCl(NH2)2 → SiCl(NH2)⁺ + NH2 + 2 e⁻ (X = Cl)", "ωB97M-V": 11.38, "PBE0-D3(BJ)": 11.42, "r²SCAN-D4": 11.33, "B2GP-PLYP-D3(BJ)": 11.39, "CCSD(T)": 11.48}, {"member": "e⁻ + Si(NH2)3 → Si(NH2)2⁺ + NH2 + 2 e⁻ (X = NH2, amido)", "ωB97M-V": 10.55, "PBE0-D3(BJ)": 10.56, "r²SCAN-D4": 10.48, "B2GP-PLYP-D3(BJ)": 10.54, "CCSD(T)": 10.63}], "agreement": {"margin": 0.05, "all methods": {"on_each_member's_sign": {"agree": 5, "disagree": 0}, "on_each_pair's_order": {"agree": 10, "disagree": 0}}, "PBE0-D3(BJ) against ωB97M-V": {"on_each_member's_sign": {"agree": 5, "disagree": 0}, "on_each_pair's_order": {"agree": 10, "disagree": 0}, "mean_difference": 0.036, "mean_absolute_difference_as_percent_of_the_mean_size": 0.3, "mean_absolute_difference_in_changes_between_members_as_percent_of_their_mean_size": 4.2}, "r²SCAN-D4 against ωB97M-V": {"on_each_member's_sign": {"agree": 5, "disagree": 0}, "on_each_pair's_order": {"agree": 10, "disagree": 0}, "mean_difference": -0.044, "mean_absolute_difference_as_percent_of_the_mean_size": 0.4, "mean_absolute_difference_in_changes_between_members_as_percent_of_their_mean_size": 4.2}, "B2GP-PLYP-D3(BJ) against ωB97M-V": {"on_each_member's_sign": {"agree": 5, "disagree": 0}, "on_each_pair's_order": {"agree": 10, "disagree": 0}, "mean_difference": 0.004, "mean_absolute_difference_as_percent_of_the_mean_size": 0.1, "mean_absolute_difference_in_changes_between_members_as_percent_of_their_mean_size": 1.6}, "CCSD(T) against ωB97M-V": {"on_each_member's_sign": {"agree": 5, "disagree": 0}, "on_each_pair's_order": {"agree": 10, "disagree": 0}, "mean_difference": 0.096, "mean_absolute_difference_as_percent_of_the_mean_size": 0.9, "mean_absolute_difference_in_changes_between_members_as_percent_of_their_mean_size": 3.2}}}, {"quantity": "the threshold at 0 K of dissociative attachment, with the electron on what remains, in eV", "methods_and_checks": ["A threshold is the least energy that an electron has to bring for the parts at rest, with no barrier or resonance calculated, and a negative one means that the step gives out energy. Single points in PySCF, in a triple-zeta basis with diffuse functions (quadruple zeta for CCSD(T)), on ωB97X-D3(BJ) structures, with a shared spin–orbit shift and, unless the value is vertical, zero-point energy. A member may never have been made. Each ion has the lowest form that any start reached. Other isomers weren't searched for, and may lie lower. Thresholds of attachment aren't checked against measurements."], "members": [{"member": "e⁻ + SiH(NH2)2 → SiH(NH2)⁻ + NH2 (X = H)", "ωB97M-V": 2.82, "PBE0-D3(BJ)": 2.8, "r²SCAN-D4": 2.75, "B2GP-PLYP-D3(BJ)": 2.91, "CCSD(T)": 2.8}, {"member": "e⁻ + SiF(NH2)2 → SiF(NH2)⁻ + NH2 (X = F)", "ωB97M-V": 2.74, "PBE0-D3(BJ)": 2.75, "r²SCAN-D4": 2.76, "B2GP-PLYP-D3(BJ)": 2.85, "CCSD(T)": 2.79}, {"member": "e⁻ + SiCl(NH2)2 → SiCl(NH2)⁻ + NH2 (X = Cl)", "ωB97M-V": 2.29, "PBE0-D3(BJ)": 2.3, "r²SCAN-D4": 2.3, "B2GP-PLYP-D3(BJ)": 2.37, "CCSD(T)": 2.31}], "agreement": {"margin": 0.05, "all methods": {"on_each_member's_sign": {"agree": 3, "disagree": 0}, "on_each_pair's_order": {"agree": 2, "disagree": 0, "too_close_to_tell": 1}}, "PBE0-D3(BJ) against ωB97M-V": {"on_each_member's_sign": {"agree": 3, "disagree": 0}, "on_each_pair's_order": {"agree": 2, "disagree": 0, "too_close_to_tell": 1}, "mean_difference": 0.0, "mean_absolute_difference_as_percent_of_the_mean_size": 0.5, "mean_absolute_difference_in_changes_between_members_as_percent_of_their_mean_size": 5.7}, "r²SCAN-D4 against ωB97M-V": {"on_each_member's_sign": {"agree": 3, "disagree": 0}, "on_each_pair's_order": {"agree": 2, "disagree": 0, "too_close_to_tell": 1}, "mean_difference": -0.0133, "mean_absolute_difference_as_percent_of_the_mean_size": 1.3, "mean_absolute_difference_in_changes_between_members_as_percent_of_their_mean_size": 17.0}, "B2GP-PLYP-D3(BJ) against ωB97M-V": {"on_each_member's_sign": {"agree": 3, "disagree": 0}, "on_each_pair's_order": {"agree": 3, "disagree": 0}, "mean_difference": 0.0933, "mean_absolute_difference_as_percent_of_the_mean_size": 3.6, "mean_absolute_difference_in_changes_between_members_as_percent_of_their_mean_size": 5.7}, "CCSD(T) against ωB97M-V": {"on_each_member's_sign": {"agree": 3, "disagree": 0}, "on_each_pair's_order": {"agree": 2, "disagree": 0, "too_close_to_tell": 1}, "mean_difference": 0.0167, "mean_absolute_difference_as_percent_of_the_mean_size": 1.1, "mean_absolute_difference_in_changes_between_members_as_percent_of_their_mean_size": 13.2}}}]}